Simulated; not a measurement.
{"formula": "LaCu4Sb3", "space_group": "P4/mmm", "property": "optical response and colour of a metal", "method": {"name": "r²SCAN", "program": "dft", "known_error": "In our tests on 21 metals, its reflectance near 633 nm missed the measured one by 4 percentage points in the median, but by 19 to 28 in copper, TiN and AuAl₂, and in an earlier test by 38 in VN."}, "notes": ["The spectrum is that of independent particles, without local fields or spin–orbit coupling. The free electrons' damping isn't calculated, but taken as 0.1 eV. The transitions between bands are smeared by 0.1 eV, and their lifetimes, which would smooth peaks and dips, are left out.", "A reflectance is a flat surface's at normal incidence, and the colour is that of its mirror reflection in daylight. They and ε are means over polarisations. The film is free-standing and has that mean ε, and the sunlight is AM1.5G. The sphere is far smaller than the wavelength, and a value for a range is a mean over photon energy.", "r²SCAN puts the filled d bands of Cu too high, so any transitions from them begin too low, in a true metal by some tenths of an eV. r²SCAN misplaces the f levels of La, so the transitions from or to them are unreliable.", "The lowest plasmon is taken as the first energy at which ε₁ rises through zero with an ε₂ under 2, or under 5 if that zero is sharp. The strongest peak of energy loss can lie far higher. Over 8 eV ε₁ often grazes zero, so the plasmon can be many eV wide, and another zero could have counted. Its energy hasn't been tested against measurement."], "caution": "The crystal's structure or ground state is in some doubt; see the notes after the results.", "values": {"unscreened_plasma_energy_of_free_electrons_eV": 2.95, "least_unscreened_plasma_energy_over_polarisations_eV": 2.86, "polarisation_of_plasmon_and_onset": "none, as they are those of the mean ε", "lowest_plasmon_eV": 13.76, "interband_onset_eV": null, "reflectance_percent": {"450 nm": 56, "550 nm": 54, "633 nm": 53, "650 nm": 53}, "permittivity_at_633_nm": {"ε1": 4.0, "ε2": 23}, "interband_ε2": {"0.5 eV": 31, "0.75 eV": 18, "1 eV": 25, "1.25 eV": 32, "1.5 eV": 27, "2 eV": 23, "3 eV": 14, "5 eV": 9.3}, "colour_CIELAB": {"L*": 79, "a*": 0, "b*": -2, "C*": 2}, "sunlight_absorbed_by_an_opaque_piece_percent": 45, "daylight_through_a_10_nm_film_percent": 20, "width_of_hyperbolic_range_eV": 0.0, "absorption_of_a_small_sphere_in_water_um2_per_um3": {"400 to 700 nm": 13, "700 to 1350 nm": 4.3}, "mean_interband_ε2_from_800_to_2500_nm": 25}, "structure": {"cell": {"a": 4.549, "c": 7.971}, "sites": [["La", "1a", 0, 0, 0], ["Cu", "4i", 0, 0.5, 0.3319], ["Sb", "1b", 0, 0, 0.5], ["Sb", "2h", 0.5, 0.5, 0.1772]], "relaxed_in": "r²SCAN", "starting_structure": "a guess, made by putting other elements into a known structure and scaling its cell"}, "ground_state": {"method": "r²SCAN", "program": "dft", "energy_above_hull_meV_per_atom": 131, "magnetic_order": "none"}, "notes_on_the_results": {"notes": ["The free electrons' plasma energy is 2.95 eV (3.0 across c and 2.9 along c). The mean ε₁ first rises through zero at 0.68 eV, but with an ε₂ of 21 that is too damped to count as a plasmon. The lowest zero that is sharp, or has little loss, is the plasmon at 13.76 eV.", "Up to 8 eV, the mean ε₂ of the transitions between bands has local peaks of 32 at 1.2 eV and 10 at 5.4 eV. It is already over 1 at 0.3 eV, the lowest energy that is looked at, so no onset is given. A clear window, in which it stays under 1 just above the plasmon, is looked for only where the plasmon lies under 5 eV.", "At 633 nm, depending on the polarisation, it reflects 54% across c and 52% along c, a contrast of 3 points by the unrounded values.", "The absorption of a small sphere of it in water has no strong, clear peak between 0.5 and 5 eV, but rises to 50 μm² per μm³ by 5 eV. The sphere's plasmon needs ε₁ near −3.5 and a small ε₂.", "From 4.16 eV to 4.52 eV, ε₁ is negative for one polarisation and positive for another, and that is the widest of several such stretches. But to count as hyperbolic it has to be larger in size than ε₂ in both, and no such range is 0.05 eV wide. Within that stretch it comes nearest at 4.30 eV, where ε is −1.3 + 7.6i across c and 1.4 + 7.7i along c.", "The remaining notes are on the crystal's structure and ground state.", "Another structure of this formula, one built by analogy with a form of LaCu₄P₃, in space group P4/nmm, lies 30 meV per atom below the crystal."]}, "run_times": {"this_property": ["r²SCAN single point with independent-particle optics (8 atoms, 384 k-points, 192-point k-mesh for the optics, 127 bands, k·p interpolation between the k-points): 64 s on 4 vCPUs (AMD EPYC)."]}}